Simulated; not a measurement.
{"formula": "NiC6N2H4Br2", "space_group": "Pmc2_1", "property": "lattice thermal conductivity", "of": {"temperature_K": 600}, "method": {"name": "the phonons' Boltzmann equation with three-phonon, four-phonon and isotope scattering but none by spins, and wave-like tunnelling between branches, on forces from r²SCAN+rVV10", "program": "The DFT code, phono3py 4.13 and FourPhonon 1.3, with our own scripts for the force constants", "known_error": "In our tests near 300 K, some in PBEsol, crystals that were too anharmonic for this method or had imaginary modes came out at 0.3 to 4 times the measured value."}, "notes": ["The forces are those of the ferromagnetic state that was calculated, at 0 K. Heat that the spins carry is left out, and so is their scattering of phonons. That scattering would lower the lattice's part, above all where the spins are disordered. In our test at 300 K, MnF₂, MnO and MnTe, and NiO and Fe₂O₃ with a U, came out at 0.7 to 1.4 times their measured conductivities, but Cr₂O₃ at 3.4 times.", "An element's sites are numbered in the order in which the structure lists them.", "Wavevectors q are in the reciprocal axes of the conventional cell.", "The remaining notes are on the crystal's structure and ground state.", "Without a U, the gap in r²SCAN+rVV10 of a compound with moments on an open d shell can be several times too narrow.", "r²SCAN+rVV10 can choose the wrong magnetic order, or give one to a crystal that really has none."], "caution": "Some of these results are doubtful; see the notes after them.", "values": {"conductivity_W_per_m_K": null}, "structure": {"cell": {"a": 3.682, "b": 7.131, "c": 15.83}, "sites": [["Ni", "2a", 0, 0.101, 0], ["C", "2a", 0, 0.1426, 0.3364], ["C", "2a", 0, 0.1591, 0.1841], ["C", "2a", 0, 0.2517, 0.2617], ["C", "2a", 0, 0.4394, 0.1123], ["C", "2a", 0, 0.448, 0.2637], ["C", "2a", 0, 0.459, 0.6872], ["N", "2a", 0, 0.0492, 0.3958], ["N", "2a", 0, 0.2512, 0.1108], ["H", "2a", 0, 0.0078, 0.1807], ["H", "2a", 0, 0.3077, 0.684], ["H", "2a", 0, 0.4772, 0.8233], ["H", "2a", 0, 0.4906, 0.5517], ["Br", "2b", 0.5, 0.1172, 0.5569], ["Br", "2b", 0.5, 0.311, 0.9386]], "relaxed_in": "r²SCAN+rVV10", "starting_structure": "a measured one from the Crystallography Open Database"}, "ground_state": {"method": "r²SCAN+rVV10", "program": "dft", "energy_above_hull_meV_per_atom": 246, "magnetic_order": "ferromagnetic", "kind_of_order_is_decided_in_this_method": false}, "notes_on_the_results": {"notes": ["The conductivity isn't settled, since the calculation gives its phonons a mean width of 31.0% of their frequencies, counting none as over 100%, which is too wide for the method, whose limit is 8%. That width may be the method's error, since the crystal has stiff bonds, with phonons up to 3219 cm⁻¹, and where such bonds swing, as in a molecular ion, this method can overstate four-phonon scattering. Without four-phonon scattering, whose calculated rates are unsure once they are so high, the mean width would be 3.3%. The fitted force constants give no imaginary phonon.", "Much of the heat would pass by tunnelling between modes, which this method overestimates in a crystal of weakly bound layers, chains or molecules. The solution itself came to 1.28 W/(m K), as a mean over directions. That and the figures below may be far off, and count as no values. In our tests, crystals that were too anharmonic mostly came out at 0.4 to 0.9 times their measured conductivities, but CuI at 4 times. The force constants were fitted to the forces in 70 randomly displaced supercells, with Born charges found by perturbation theory with PBEsol+U, on the crystal as relaxed in that, with a U of 6.2 eV on Ni.", "By direction, the solution came to 0.28 W/(m K) along a, 1.77 along b and 1.77 along c. The lowest isn't settled, since much of it is tunnelling between modes, which this method overestimates across weakly bound layers or chains.", "The heat capacity is 2.10 MJ/(m³ K). In displacements as large as classical thermal motion's, the cubic forces are 19% of the harmonic ones. The strongest bonds set that figure, which says little of a loosely held atom. Over all the modes, most of which carry little heat, the phonons' widths are on average 31.0% of their frequencies, and would be 3.3% without four-phonon scattering. Four-phonon collisions make 56% of the scattering of those that carry the heat.", "Half of the heat is carried by phonons below 54 cm⁻¹, and nine tenths below 224, in a spectrum that reaches 3219 and whose widest gap runs from 2328 to 3182. Half is carried by free paths of over 1.1 nm, in modes that hold 2.0% of the heat capacity. Half is carried by phonons that are faster than 1.9 km/s, and half by those that live longer than 0.57 ps. These medians follow whichever modes still carry the heat, so more scattering can raise them.", "By frequency, in steps of 50 cm⁻¹ from zero, the shares of the heat are 50, 17, 6, 6, 16 and 4%, with 1% above 300. By branch, counted from the lowest at each wavevector, the first 6 carry 15, 8, 12, 11, 9 and 5%, and the other 84 together 40%.", "These are the 8 modes with the largest shares of the heat on this mesh of 165 wavevectors, each with its number of equivalent wavevectors, its frequency, speed and lifetime, and their joint share: branch 3 at q = (1/11, 0, 0), ×2, 32 cm⁻¹, 3.5 km/s, 3.0 ps, 6.5%; branch 1 at q = (1/11, 0, 1/3), ×4, 18 cm⁻¹, 1.9 km/s, 3.3 ps, 3.7%; branch 5 at q = (1/11, 1/5, 1/3), ×8, 42 cm⁻¹, 2.2 km/s, 1.1 ps, 2.9%; branch 4 at q = (0, 1/5, 0), ×2, 23 cm⁻¹, 1.9 km/s, 3.3 ps, 2.6%; branch 1 at q = (1/11, 0, 0), ×2, 6 cm⁻¹, 1.4 km/s, 6.2 ps, 2.4%; branch 6 at q = (2/11, 2/5, 1/3), ×8, 64 cm⁻¹, 2.4 km/s, 0.85 ps, 2.1%; branch 4 at q = (1/11, 2/5, 1/3), ×8, 40 cm⁻¹, 2.5 km/s, 0.75 ps, 2.0%; branch 5 at q = (0, 1/5, 1/3), ×4, 41 cm⁻¹, 2.6 km/s, 0.77 ps, 1.6%. The modes nearest Γ also stand for the longer waves that the mesh misses, so their shares, and those of the lowest frequencies, depend on the mesh. The four-phonon rates are sampled at random, so the lifetime and share of a mode that is scattered mostly that way can be far off.", "It would be 37% higher without four-phonon scattering, the same with one isotope of each element, and the same by relaxation times, which treat every collision as resisting the flow. Tunnelling between modes gives 90% of it, or 1.1 W/(m K), which is left out of the shares of the heat above. In grains of 100 nm, whose walls scatter every phonon, it is 1.27 W/(m K), or 99% as much. That includes 1.1 W/(m K) of tunnelling, which was calculated again with the walls' scattering added to the modes' widths. Of the heat in those grains, tunnelling aside, half is carried below 55 cm⁻¹ and nine tenths below 224, and the lowest three branches carry 34%. Tunnelling isn't calculated again for the mean values without four-phonon scattering and with one isotope of each element, but is held at 1.1 W/(m K).", "By the fitted force constants, the lowest optical mode at Γ is 14 cm⁻¹, moving the atoms mostly along a, with 59% of its kinetic energy on Br (31% on Br2 and 27% on Br1) and 25% on Ni; and the lowest mode of the waves that double the cell, at q = (0, 1/2, 0), is 6 cm⁻¹, with 59% of its kinetic energy on Br (43% on Br2 and 17% on Br1), 16% on Ni and 15% on C. Under 40 cm⁻¹ the fit can be off by tens of cm⁻¹, and can hide a weak instability. A mode can be low because its atoms are heavy, so these shares needn't show which atom is held most loosely.", "At 600 K its phonons are strongly damped. Heat then also shifts their frequencies, which is left out, and can change the value by a third or more. The widths and the four-phonon share may be too high, and the conductivity too low, since the crystal has stiff bonds, with phonons up to 3219 cm⁻¹, and where such bonds swing, as in a molecular ion, this method can overstate four-phonon scattering. Hydrogen's zero-point motion is large, and its effect on the force constants is left out. In our test, r²SCAN gave LiH 1.5 times its measured conductivity, and NaH 3 times a pressed pellet's.", "In its harmonic spectrum, by frozen waves, a mode at Γ or on the zone's boundary is too soft, beside the calculation's noise, to be sure of its frequency or that it's real.", "The remaining notes are on the crystal's structure and ground state.", "The magnetic order is undecided, since the lowest states are too close to rank with confidence."]}, "run_times": {"this_property": ["Drawing of randomly displaced supercells: 4 s on 4 vCPUs (AMD EPYC).", "r²SCAN+rVV10 single point, 74 runs (spin-polarised): from 16 s (90 atoms, 4 k-points) to 97 s (150 atoms, 12 k-points) on 16 vCPUs (AMD EPYC), summing to 40 min.", "PBEsol+U single point (30 atoms, 24 k-points, spin-polarised): 26 s on 4 vCPUs (AMD EPYC).", "PBEsol+U relaxation, 2 runs (30 atoms, spin-polarised): 28 s (100 k-points, 2 steps) and 29 s (24 k-points, 9 steps) on 16 vCPUs (AMD EPYC).", "PBEsol+U single point with band energies, 3 runs (30 atoms, 100 k-points, spin-polarised): from 25 s (bands at 10 k-points) to 38 s (bands at 59 k-points) on 16 vCPUs (AMD EPYC), summing to 96 s.", "PBEsol+U DFPT permittivity and Born charges with their ground state (30 atoms, 36 k-points, further k-points of its own for the field's response, spin-polarised): 75 s on 16 vCPUs (AMD EPYC).", "phono3py and FourPhonon, phonon Boltzmann transport with three-phonon scattering and randomly sampled four-phonon processes, after a fit of force constants to given forces (30 atoms, 165 three-phonon q-points): 7.8 min on 16 vCPUs (AMD EPYC).", "Together these used 14 vCPU-hours."]}}